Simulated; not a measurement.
{"material": "amorphous As₃₄Sb₈Te₅₈", "nominal_atomic_percent": {"As": 34.0, "Sb": 8.0, "Te": 58.0}, "how_its_cells_were_made": "A learned potential (a NEP) cooled 6 melts of about 100 atoms (starting temperature 1200 K) at 0.7 to 2.1 K/ps, under 0.3 GPa, and another, PET-MAD, annealed them. VASP, in r²SCAN+rVV10 without spin, then relaxed each glass's atoms and volume at 0 K. The melts were cooled under a load, which was chosen to bring six trial glasses near their measured densities. So fast a quench leaves more disorder than a real glass has, and the composition may really crystallise or unmix.", "cell": "Number 6 of 6. One cell's values scatter about the glass's.", "atoms_in_the_cell": {"As": 34, "Sb": 8, "Te": 58}, "structure": {"method": "A learned potential's quench, last relaxed in r²SCAN+rVV10 by our DFT code.", "cubic_cell_side_angstrom": 14.866, "positions_angstrom": {"As": [[1.64, 10.66, 4.04], [3.77, 6.04, 11.67], [14.06, 4.25, 3.57], [4.11, 13.78, 12.28], [0.86, 3.89, 1.78], [6.86, 4.51, 5.0], [5.37, 4.19, 10.9], [1.86, 7.7, 6.65], [5.91, 3.67, 13.92], [2.3, 10.7, 10.33], [8.75, 14.45, 11.41], [0.07, 0.01, 2.8], [3.63, 10.75, 2.53], [7.39, 5.45, 11.31], [8.35, 2.96, 3.72], [4.0, 13.37, 7.88], [13.88, 1.49, 8.34], [1.84, 1.33, 3.9], [11.28, 11.25, 13.55], [2.12, 1.8, 11.46], [6.27, 5.84, 2.96], [5.77, 14.42, 4.35], [14.06, 14.83, 10.27], [9.88, 10.86, 11.55], [11.77, 0.08, 0.13], [10.78, 14.58, 6.75], [13.2, 0.94, 4.34], [9.29, 7.35, 9.93], [8.93, 3.61, 10.81], [14.14, 3.54, 9.82], [12.15, 3.01, 2.52], [7.6, 0.44, 14.73], [0.06, 2.55, 5.19], [1.62, 14.56, 10.11]], "Sb": [[5.73, 7.4, 7.06], [14.36, 8.31, 7.95], [8.71, 8.78, 2.95], [12.02, 11.51, 2.93], [14.32, 9.17, 0.56], [5.75, 7.68, 0.01], [12.13, 6.92, 4.81], [9.74, 9.72, 6.85]], "Te": [[8.73, 5.82, 2.08], [7.25, 9.48, 8.28], [12.38, 7.51, 12.3], [5.92, 12.56, 6.23], [1.9, 14.29, 5.71], [3.19, 9.91, 6.13], [7.96, 5.42, 13.98], [6.03, 8.34, 3.82], [6.87, 12.81, 2.58], [7.78, 0.92, 5.39], [10.24, 12.71, 8.5], [14.61, 2.56, 12.24], [9.45, 7.11, 5.76], [0.93, 11.42, 8.1], [5.04, 12.44, 14.34], [6.06, 2.16, 1.18], [10.73, 3.63, 4.79], [13.5, 12.35, 9.43], [5.39, 8.12, 12.09], [4.81, 0.91, 8.61], [14.74, 6.64, 11.01], [9.06, 8.5, 12.35], [9.85, 1.85, 14.5], [3.5, 7.63, 8.84], [2.18, 1.7, 7.75], [2.91, 12.95, 1.23], [7.64, 9.77, 0.39], [3.06, 8.97, 0.64], [5.74, 4.61, 8.29], [4.7, 3.05, 4.64], [10.94, 5.35, 10.53], [13.03, 9.57, 5.65], [6.62, 0.89, 12.26], [13.58, 10.1, 12.78], [4.71, 11.63, 9.83], [7.72, 13.83, 9.06], [10.35, 13.48, 1.72], [13.51, 5.75, 6.97], [3.02, 0.85, 13.73], [3.69, 5.07, 14.19], [11.62, 9.0, 1.56], [1.58, 12.62, 12.11], [13.24, 13.85, 6.09], [2.9, 6.72, 2.9], [11.29, 8.89, 9.12], [8.72, 11.51, 4.25], [14.53, 5.6, 0.19], [1.65, 4.31, 9.05], [3.02, 5.16, 5.41], [14.6, 1.69, 0.78], [8.12, 12.32, 12.87], [0.68, 8.2, 3.74], [1.53, 8.07, 12.71], [8.29, 3.44, 8.24], [12.12, 13.58, 12.75], [11.87, 4.77, 0.52], [14.43, 11.87, 1.44], [11.24, 1.62, 8.57]]}}, "density": {"method": "The volume that VASP's r²SCAN+rVV10 gave after the learned potential's quench.", "known_error": "It was about 4% under the measured density in 32 chalcogenide glasses and films.", "g_per_cm3": 5.52}, "thermal_conductivity": {"method": "Calculated by the harmonic theory of Allen and Feldman, in r²SCAN+rVV10 without spin, by our plane-wave PAW DFT code. That relaxed the cell's atoms again at its volume, to 0.003 eV/Å, and found its force constants by perturbation theory, at 300 eV and Γ. They were interpolated to 4×4×4 wavevectors, with the long-ranged forces of the Born charges. A mode's diffusivity sums its couplings to the others by the heat flux, and we gave that sum's delta function a Gaussian's standard deviation of 0.29 meV, which is four spacings of the lower half of the modes. The modes have Bose–Einstein statistics, and the structure is frozen at every temperature. Anharmonicity, the long free paths of sound waves, any electrons' heat and a film's interfaces are left out.", "known_error": "It usually reads low, and it failed its check on changes. For about 35 chalcogenide glasses and films at room temperature, it gave a median of about 0.75 of the measured value, and 0.6 to 1.15 for eight in ten. Most bulk selenides read about 0.7, as did Ge₂Sb₂Te₅, the best-measured film, while one laboratory's films and two Te-rich glasses mostly read high. It followed the changes among bulk Ge–Ga–Se glasses, but among like tellurides it did worse than assuming none. Other temperatures are unchecked, and many such glasses soften or crystallise below 600 K.", "at_300_k_w_per_m_k": 0.133, "along_x_y_and_z_at_300_k_w_per_m_k": [0.146, 0.121, 0.131], "by_temperature_w_per_m_k": {"100 K": 0.125, "150 K": 0.13, "200 K": 0.131, "250 K": 0.132, "300 K": 0.133, "400 K": 0.133, "500 K": 0.134, "600 K": 0.134}}, "dielectric_response": {"method": "Perturbation theory in r²SCAN+rVV10 by our DFT code, on one shifted k-point, with the ions' part from the harmonic modes at Γ. One soft mode can dominate that part in a cell.", "known_error": "These weren't checked against measurements, and defect levels in a quenched cell's gap can inflate them. In 99 chalcogenide cells the electronic constant was a median 6% above that of a method in VASP, and the static one 9%. In this cell, the program warned that the k-points may be too few for this response.", "electronic_dielectric_constant": 18.5, "static_dielectric_constant": 33.8, "mean_born_charges_e": {"As": 0.95, "Sb": 3.72, "Te": -1.07}}, "notes_on_the_results": {"remarks": ["1 of the 6 melts showed Bragg peaks at first, and ended amorphous only when cooled again, faster."]}, "run_times": ["r²SCAN+rVV10 relaxation, perturbation theory with a field and Allen–Feldman sums in our DFT code (100 atoms): 3,004 s on 16 vCPUs (AMD EPYC)."]}